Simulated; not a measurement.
{"title": "F₂ breaking the Si–Ge back bond of (*Ge)₂(*GeF)SiF, on Si₀.₅Ge₀.₅(100)-(2×1), with one F on each dimer atom, at site 4", "sort": "cleavage of a back bond", "process": "chemical etching, by neutral molecules or atoms in a vacuum, with no ions, light or solvent", "equation": "(*Ge)₂(*GeF)SiF + F₂(g) → (*Ge)(*GeF)SiF₂ + *GeF", "notation": "A star marks an atom that is bound to the rest of the solid, a dot a dangling bond, and (g) one molecule or atom in the gas.", "surface": "Si₀.₅Ge₀.₅(100)-(2×1), with one F on each dimer atom. It was made from the H-ended face, with F in place of each H.", "molecules": ["F₂, fluorine"], "series": [{"series": "A molecule breaks one of a surface atom's bonds (the proton's relay: none; the surface: Si₀.₅Ge₀.₅(100)-(2×1), with one F on each dimer atom; the site: 4; the bond: to *Ge (a back bond); the atom's end groups: F; the atom's bonds to the solid: 3)", "what_changes": "the etchant", "here": "F₂"}, {"series": "A molecule breaks one of a surface atom's bonds (the etchant: F₂; the proton's relay: none; the surface: Si₀.₅Ge₀.₅(100)-(2×1), with one F on each dimer atom; the site: 4; the atom's end groups: F; the atom's bonds to the solid: 3; the kind of bond: one to the solid)", "what_changes": "the bond", "here": "to *Ge (a back bond)"}, {"series": "A molecule breaks one of a surface atom's bonds (the etchant: F₂; the proton's relay: none; the atom's end groups: F; the atom's bonds to the solid: 3; the kind of bond: one to the solid)", "what_changes": "the surface and its site, and where an atom has unlike bonds the one that breaks", "here": "Si₀.₅Ge₀.₅(100)-(2×1), with one F on each dimer atom; site 4; (*Ge)₂(*GeF)SiF; bond to *Ge (a back bond)"}, {"series": "A molecule breaks one of a surface atom's bonds (the etchant: F₂; the proton's relay: none; the surface: Si₀.₅Ge₀.₅(100)-(2×1), with one F on each dimer atom; the site: 4; the atom's end groups at first: F; the kind of bond: one to the solid; the earlier steps' gas: F₂)", "what_changes": "the number of earlier steps on that atom, and where an atom has unlike bonds the one that breaks", "here": "0, (*Ge)₂(*GeF)SiF, bond to *Ge (a back bond)"}, {"series": "A molecule breaks one of a surface atom's bonds (the etchant: X₂; the proton's relay: none; the surface: Si₀.₅Ge₀.₅(100)-(2×1), with one X on each dimer atom; the site: atom 53, (*Ge)₂(*GeX)SiX; the bond: to *Ge (a back bond); the atom's end groups: X; the atom's bonds to the solid: 3)", "what_changes": "the halogen X", "here": "F"}], "method": {"slab": "The slab was cut from the bulk crystal, with 7 atomic layers and an H-capped back. The lowest 2 layers and their H are held. For this record DFT relaxed all but the 32 held atoms of the slab's 80 (Ge₂₈Si₂₈H₁₆F₈), in a periodic cell of 11.07 by 11.07 Å at 90° (1.22 nm²) that is 25 Å high. The cell's sides and the held atoms' places were set beforehand, with our DFT code, another plane-wave PAW code.", "dft": "Plane-wave PAW DFT in VASP 6.6.1, with a cutoff of 500 eV, a 2×2 mesh of k-points shifted from Γ by 0.5 and 0.5 of a step, Gaussian smearing of 0.01 eV and a dipole correction. Each gas is one molecule in a box, at the same cutoff. The PAW datasets are VASP's F_GW_new, Ge_GW, Ge_d, H_GW and Si, whose projectors are applied in real space on slabs. Of an element's two, the one with the d shell as valence is for its atoms in the bonds that the search named, those that leave, those bound to N, O or F before the step, and a gas's. Structures were converged on r²SCAN+rVV10's own forces, to 0.03 eV/Å unless a doubt says otherwise, by our optimiser, in which a learned potential only chooses the next point. Each energy is then a single point from a fresh start, with its total moment held at a whole number. Where a closed shell on a slab had orbitals that polarise easily, or a narrow gap, a start with opposed moments was tried too, and a triplet if that won, if the gap was narrow or, in r²SCAN+rVV10, if one atom had filled and empty levels close together. A molecule with a small gap was tried at other total moments. Other methods began from r²SCAN+rVV10's moments, and on a slab kept an open shell's total. The lowest state is given, and that search can miss a lower one. The values in HSE06-D3(BJ), rev-vdW-DF2 and RPBE are such single points on r²SCAN+rVV10's structures, and not those methods' own minima or saddles. RPBE has no dispersion term, so can put a state that dispersion binds, as it does a large adsorbed molecule, far too high. Short launches in RPBE start each run, seed its spins, and print the charges of r²SCAN+rVV10's orbitals, which they then hold still. Their energies and forces, of which VASP can warn, aren't used. HSE06's exact exchange is on VASP's coarser grid (PRECFOCK = Fast), which by an estimate puts about 1% of such cases off by 0.02 to 0.05 eV, or over 10% of a small value.", "search": "Paths were searched with the potential PET-MAD (PET-MAD-S 1.6, learned from r²SCAN without spin), with D3(BJ) added. From 2 choices of reacting atoms it relaxed 80 poses with the bonds half made, tried to climb from 16 of them to saddles, and drove the bonds from 26 other starts, and found 0 paths. A path, or another reaction altogether, may exist. Beside those counts, a second search from 40 new starts, with another learned potential, offered DFT no further path. Paths that begin after some other reaction were refused. That was so for 18 of the first search's tries, so another reaction may come first. Products with no other broken bond were also sought from every side of the bond. A further try sought open lines along which to lead the etchant to the bond, but none looked promising in PET-MAD, so DFT followed none.", "zero_point_terms": "They are harmonic, from the vibrations of 10 atoms at and around the reacting bonds, with all the others held. DFT's are from central differences of 0.03 Å, which soften the turning of an X–H, so that a free H₂'s or HF's reads up to about 200i cm⁻¹. "}, "known_errors": ["Where 17 saddles from the same search were set against experiments, mostly for small molecules on silicon and metals, r²SCAN+rVV10's energy from the gas was off by 0.38 eV on average (70% of their mean size), and too low in 16. Against seven measured activation energies of eliminations from silanes, halodisilanes and germanes in the gas, r²SCAN+rVV10 with zero-point terms was off by 0.18 eV on average (8%), and missed our mark on the changes between like reactions (0.28 eV off, or about 100% of their mean size). On those molecules ωB97M-V (7%) and CCSD(T) (5%) met our marks. The highest step of one atom's removal didn't predict the measured activation energies of eight whole etches of Si and SiO₂, and missed our mark. Three of those, all by halogens or their atoms, had a stage for which no path to a stable product was found, and the other five were off by 0.8 eV on average (about 80%). These checks, and any counts of repeated searches, are from calculations in our DFT code, another code. The quickest 26 of 28 steps that were searched afresh in both codes had the same sort of outcome, though in one a search found only a part of the path. Their r²SCAN+rVV10 barriers and other energies differed by a mean 0.018 eV (under 2%), and by at most 0.05 eV but for two reaction energies (0.13 and 0.28 eV), whose searches probably found different products. The other 2 weren't compared.", "In a random 44 steps with a whole barrier, a harder search from another seed moved that by a mean 0.04 eV (3%), and lowered no highest saddle by over 0.05 eV, but in two it found only a barrier 0.3 or 0.5 eV (5 or 48%) higher. Of eight with a partial or stray path, it lowered one by 1.05 eV (75% of those barriers' mean). Of 11 with no barrier, it gave a saddle in one. ", "Energies are electronic ones, extrapolated to no smearing, with no zero-point, thermal or entropy terms and no spin–orbit coupling. They hold for this slab and coverage, and the slab's size wasn't varied for this case."], "doubts": ["In this step both of the molecule's halves form new bonds. A step in which one atom is taken and the rest escapes as a radical wasn't searched, and may be easier.", "The alloy is one random arrangement, with each layer half Ge and every dimer Si–Ge, whereas Ge gathers at a real face."], "reacting_bonds": {"mechanism_searched": "The reacting Si atom gains F, and the Ge atom from which it parts gains F.", "where_the_product's_search_began": "directly", "bonds_to_form": ["Si53–F81", "Ge45–F82"], "bonds_to_break": ["F81–F82", "Si53–Ge45"]}, "outcome": "No path for this step was found, so the barrier is unknown. The search ended thus: “The search with the potential found no path.” The product is the lowest that a separate search with the potential found, relaxed by DFT.", "values": [{"quantity": "barrier", "definition": "No path was found.", "eV": null}, {"quantity": "reaction energy", "definition": "The energy of the surface after the step less that of the reactants apart. It's negative where the step releases energy.", "eV": {"r²SCAN+rVV10": -6.65, "HSE06-D3(BJ)": -6.32, "rev-vdW-DF2": -6.28, "RPBE": -5.66}, "agreement": "The slab's 3 methods with dispersion agree on the sign, and span 0.37 eV, or 6% of r²SCAN+rVV10's value. RPBE, without dispersion, has the same sign as r²SCAN+rVV10.", "zero_point_term_to_add_eV": {"r²SCAN+rVV10": 0.06}}], "states": {"about": "All of these are r²SCAN+rVV10's, unless a key names another method. An atom's number is its place in the cell, and a bonded neighbour is any atom within about 1.3 times the sum of the covalent radii, which at a saddle can be a mere contact. Energies count from the surface before the step, with any arriving gas far away. A slab's gap and edges are those of the whole thin slab at its k-points, surface states and underside included, so they aren't the material's own. Those points omit Γ, so they can overstate even the slab's gap, and serve only to compare states. Where a molecule has no bound empty level, its LUMO is a state of its box. The dipole is the whole cell's, and is positive where its positive end is on top. Bader's charges are left out where their basins were doubtful, and on a slab with covalent bonds between like atoms, where their signs can mislead. Hirshfeld's are on another scale, and are usually several times smaller. ", "in_order": [{"state": "the surface before the step", "is": "a minimum", "lengths_Å": {"Si53–Ge45": 2.38}, "bonded_neighbours_Å": {"Ge45": "Si53 2.38, Si37 2.41, Si40 2.43, Ge52 2.45", "Si53": "F77 1.59, Ge46 2.38, Ge45 2.38, Ge50 2.46"}, "hirshfeld_charges_e": {"Ge45": -0.02, "Si53": 0.22}, "gap_eV": {"r²SCAN+rVV10": 1.41, "HSE06-D3(BJ)": 1.83}, "band_edges_from_the_vacuum_eV": {"r²SCAN+rVV10": {"highest_filled": -7.05, "lowest_empty": -5.64}, "HSE06-D3(BJ)": {"highest_filled": -7.37, "lowest_empty": -5.54}}, "dipole_e_Å": -1.4}, {"state": "the arriving gas", "is": "a molecule of F₂", "lengths_Å": {"F81–F82": 1.4}, "bonded_neighbours_Å": {"F81": "F82 1.40", "F82": "F81 1.40"}, "hirshfeld_charges_e": {"F81": 0.0, "F82": 0.0}, "homo_lumo_gap_eV": {"r²SCAN+rVV10": 4.66, "HSE06-D3(BJ)": 7.13}}, {"state": "the surface after the step", "is": "a minimum", "energy_eV": -6.65, "lengths_Å": {"Si53–F81": 1.58, "Ge45–F82": 1.8, "F81–F82": 2.48, "Si53–Ge45": 3.89}, "bonded_neighbours_Å": {"Ge45": "F82 1.80, Si40 2.39, Si37 2.40, Ge52 2.44", "Si53": "F81 1.58, F77 1.61, Ge46 2.43, Ge50 2.44", "F81": "Si53 1.58", "F82": "Ge45 1.80"}, "hirshfeld_charges_e": {"Ge45": 0.16, "Si53": 0.37, "F81": -0.17, "F82": -0.18}, "gap_eV": {"r²SCAN+rVV10": 1.57, "HSE06-D3(BJ)": 1.99}, "band_edges_from_the_vacuum_eV": {"r²SCAN+rVV10": {"highest_filled": -7.18, "lowest_empty": -5.61}, "HSE06-D3(BJ)": {"highest_filled": -7.51, "lowest_empty": -5.51}}, "dipole_e_Å": -1.46}]}, "structures": {"about": "Positions in Å of the reacting groups and the atoms that hold them, with the vacuum along +z. The minima and saddles are r²SCAN+rVV10's. The slab is periodic in its plane, so two bonded atoms may be printed a cell apart.", "the surface before the step": "Si37 8.28 5.54 12.39; Si40 11.10 2.77 12.56; Ge45 9.67 4.22 13.87; Ge46 12.37 6.95 13.96; Ge50 8.80 7.77 15.08; Ge52 7.76 3.34 15.13; Si53 10.54 6.03 15.16; F77 10.88 5.62 16.66", "the surface after the step": "Si37 8.28 5.56 12.36; Si40 11.12 2.68 12.45; Ge45 9.53 3.98 13.66; Ge46 12.38 7.04 14.13; Ge50 8.71 7.90 15.19; Ge52 7.73 3.30 15.16; Si53 10.78 6.87 15.95; F77 11.21 8.15 16.82; F81 10.74 5.72 17.03; F82 10.68 4.92 14.68"}, "run_times": ["r²SCAN+rVV10 relaxation in VASP, with the learned potential PET-MAD choosing the steps (80 atoms): 667 s on 16 vCPUs (AMD EPYC).", "r²SCAN+rVV10 single point in VASP, after a rough start in RPBE, 11 runs (80 to 82 atoms): 209 to 802 s each on 32 vCPUs (AMD EPYC, Intel Xeon).", "search for the step's paths with the learned potential PET-MAD and D3(BJ), 2 runs (82 atoms): 682 to 6,572 s each on 16 vCPUs (AMD EPYC).", "starts for a second search with the learned potential PET-MAD and D3(BJ), 2 runs (82 atoms): 274 to 291 s each on 8 vCPUs (AMD EPYC, Intel Xeon).", "searches for saddles and their ends with a learned potential, and not DFT, 2 runs (82 atoms): 194 to 247 s each on one shared H100.", "search for the lowest product with the learned potential PET-MAD and D3(BJ) (82 atoms): 169 s on 16 vCPUs (Intel Xeon).", "r²SCAN+rVV10 relaxation in VASP, with the learned potential PET-MAD choosing the steps, 7 runs (80 to 82 atoms): 320 to 1,338 s each on 32 vCPUs (AMD EPYC, Intel Xeon).", "r²SCAN+rVV10 relaxation of a molecule in VASP, with the learned potential PET-MAD choosing the steps (2 atoms): 123 s on 8 vCPUs (AMD EPYC).", "r²SCAN+rVV10 single point of a molecule in VASP, after a rough start in RPBE (2 atoms): 95 s on 8 vCPUs (AMD EPYC).", "rev-vdW-DF2 single point of a molecule in VASP, after a rough start in RPBE (2 atoms): 82 s on 8 vCPUs (AMD EPYC).", "RPBE single point of a molecule in VASP, after a rough start in RPBE (2 atoms): 48 s on 8 vCPUs (AMD EPYC).", "HSE06-D3(BJ) single point of a molecule in VASP, after a rough start in RPBE (2 atoms): 30 s on 8 vCPUs (AMD EPYC).", "rev-vdW-DF2 single point in VASP, after a rough start in RPBE, 6 runs (80 to 82 atoms): 239 to 3,184 s each on 16 vCPUs (AMD EPYC, Intel Xeon).", "RPBE single point in VASP, after a rough start in RPBE, 6 runs (80 to 82 atoms): 207 to 2,633 s each on 16 vCPUs (AMD EPYC, Intel Xeon).", "HSE06-D3(BJ) single point in VASP, after a rough start in RPBE, 6 runs (80 to 82 atoms): 864 to 7,826 s each on 32 vCPUs (AMD EPYC, Intel Xeon).", "r²SCAN+rVV10 force constants by finite differences in VASP, 6 runs (80 to 82 atoms): 3,827 to 14,164 s each on 32 vCPUs (AMD EPYC, Intel Xeon).", "r²SCAN+rVV10 force constants by finite differences in VASP (2 atoms): 323 s on 8 vCPUs (AMD EPYC).", "r²SCAN+rVV10 search for saddles and their ends in VASP, with the learned potential PET-MAD choosing the steps (82 atoms): 63,429 s on 32 vCPUs (AMD EPYC).", "search for open lines to the bond with the learned potential PET-MAD and D3(BJ) (82 atoms): 569 s on 16 vCPUs (AMD EPYC).", "search for an intact product with the learned potential PET-MAD and D3(BJ) (82 atoms): 410 s on 16 vCPUs (AMD EPYC)."]}